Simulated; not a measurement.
{"series": "Capture at the levels of Mg_In–F_i in bixbyite In₂O₃", "what_changes": "the charge", "about": "These values are gathered from the members' own records, and the series may have further members that aren't given here. A pair of members is compared in the methods that have both. The methods disagree on it if two put it in opposite orders, each by more than any stated margin, and it's otherwise too close to tell if one is within that margin. Signs are counted likewise. A percentage is null where the mean size is within the margin. Agreement between methods doesn't show that they're right.", "quantities": [{"quantity": "the level above the valence band, in eV", "methods_and_checks": ["DFT, in supercells of 120 to 224 sites, with the screened hybrid HSE06, r²SCAN with 1/ε∞ of exact exchange (DD-r²SCAN), the middle-range hybrid HISS and plain r²SCAN. Each has its own band edges and its own curves, along the line between the two charges' minima. A small v is a vacancy. HSE06's levels passed their lab check, missing 55 measured ones, mostly in Si, Ge and GaN, by 0.13 eV on average (10% of the gap), while HISS's and r²SCAN's failed it. HSE06's differences within a host missed by 0.14 eV, nearly their own mean size, its only three in oxides were about 0.4 eV too shallow, and no gate oxide or silicon nitride was checked."], "members": [{"member": "(0/-1)", "note": "It lies on site 1 of In's 2 kinds (6 O at a mean 2.18 Å in the crystal). Its own record has further notes. The search for starts, in HSE06 or r²SCAN, met a state well under its own lowest Mg_In–F_i(0), at this charge or another, in which the host had rearranged further or another defect had formed. That state wasn't taken as a start. The search for starts, in HSE06 or r²SCAN, met a state well under its own lowest Mg_In–F_i(-1), at this charge or another, in which the host had rearranged further or another defect had formed. That state wasn't taken as a start.", "HSE06": 0.7, "DD-r²SCAN": 1.21, "HISS": 1.15, "r²SCAN": 0.24}, {"member": "(-1/-2)", "note": "It lies on site 1 of In's 2 kinds (6 O at a mean 2.18 Å in the crystal). Its own record has further notes. The search for starts, in HSE06 or r²SCAN, met a state well under its own lowest Mg_In–F_i(-1), at this charge or another, in which the host had rearranged further or another defect had formed. That state wasn't taken as a start.", "HSE06": 1.69, "DD-r²SCAN": 2.27, "HISS": 2.25, "r²SCAN": 0.98}], "agreement": {"margin": 0.03, "all methods": {"on_each_member's_sign": {"disagree": 0}, "on_each_pair's_order": {"disagree": 0}}, "DD-r²SCAN against HSE06": {"on_each_member's_sign": {"disagree": 0}, "on_each_pair's_order": {"disagree": 0}, "mean_difference": 0.545, "mean_absolute_difference_as_percent_of_the_mean_size": 45.6, "mean_absolute_difference_in_changes_between_members_as_percent_of_their_mean_size": 7.1}, "HISS against HSE06": {"on_each_member's_sign": {"disagree": 0}, "on_each_pair's_order": {"disagree": 0}, "mean_difference": 0.505, "mean_absolute_difference_as_percent_of_the_mean_size": 42.3, "mean_absolute_difference_in_changes_between_members_as_percent_of_their_mean_size": 11.1}, "r²SCAN against HSE06": {"on_each_member's_sign": {"disagree": 0}, "on_each_pair's_order": {"disagree": 0}, "mean_difference": -0.585, "mean_absolute_difference_as_percent_of_the_mean_size": 49.0, "mean_absolute_difference_in_changes_between_members_as_percent_of_their_mean_size": 25.3}}}, {"quantity": "the mean of the two charges' relaxation energies, in eV", "methods_and_checks": ["DFT, in supercells of 120 to 224 sites, with the screened hybrid HSE06, r²SCAN with 1/ε∞ of exact exchange (DD-r²SCAN), the middle-range hybrid HISS and plain r²SCAN. Each has its own band edges and its own curves, along the line between the two charges' minima. A small v is a vacancy. These missed their lab check: 20 in HSE06, mostly in GaN, were too large by 0.17 eV on average (53% of their mean), as an offset and not a factor, though changes within a host were good to 28%."], "members": [{"member": "(0/-1)", "note": "It lies on site 1 of In's 2 kinds (6 O at a mean 2.18 Å in the crystal). Its own record has further notes. HSE06's, DD-r²SCAN's, HISS's and r²SCAN's rest on an extended curve.", "DD-r²SCAN": 1.19, "HISS": 1.34}, {"member": "(-1/-2)", "note": "It lies on site 1 of In's 2 kinds (6 O at a mean 2.18 Å in the crystal). Its own record has further notes. r²SCAN's rests on an extended curve.", "HSE06": 1.49, "DD-r²SCAN": 1.63, "HISS": 1.75, "r²SCAN": 1.14}]}, {"quantity": "the classical barrier to capturing an electron, in eV, where the level is in the gap and the curves give one under 2.5", "methods_and_checks": ["DFT, in supercells of 120 to 224 sites, with the screened hybrid HSE06, r²SCAN with 1/ε∞ of exact exchange (DD-r²SCAN), the middle-range hybrid HISS and plain r²SCAN. Each has its own band edges and its own curves, along the line between the two charges' minima. A small v is a vacancy. These missed their lab check: half of 16 in HSE06 were 0.12 to 2.3 eV where the measured activation energy is under 0.09, so a high one doesn't show that the real capture is slow."], "members": [{"member": "(0/-1)", "note": "It lies on site 1 of In's 2 kinds (6 O at a mean 2.18 Å in the crystal). Its own record has further notes. r²SCAN's rests on an extended curve.", "HSE06": 0.09, "r²SCAN": 0.03}, {"member": "(-1/-2)", "note": "It lies on site 1 of In's 2 kinds (6 O at a mean 2.18 Å in the crystal). Its own record has further notes.", "DD-r²SCAN": 0.05, "HISS": 0.05}]}, {"quantity": "the classical barrier to capturing a hole, in eV, where the level is in the gap and the curves give one under 2.5", "methods_and_checks": ["DFT, in supercells of 120 to 224 sites, with the screened hybrid HSE06, r²SCAN with 1/ε∞ of exact exchange (DD-r²SCAN), the middle-range hybrid HISS and plain r²SCAN. Each has its own band edges and its own curves, along the line between the two charges' minima. A small v is a vacancy. These missed their lab check: half of 16 in HSE06 were 0.12 to 2.3 eV where the measured activation energy is under 0.09, so a high one doesn't show that the real capture is slow."], "members": [{"member": "(0/-1)", "note": "It lies on site 1 of In's 2 kinds (6 O at a mean 2.18 Å in the crystal). Its own record has further notes. HSE06's, DD-r²SCAN's, HISS's and r²SCAN's rest on an extended curve.", "HSE06": 0.01, "DD-r²SCAN": 0.01, "HISS": 0.0, "r²SCAN": 0.05}, {"member": "(-1/-2)", "note": "It lies on site 1 of In's 2 kinds (6 O at a mean 2.18 Å in the crystal). Its own record has further notes. HSE06's, HISS's and r²SCAN's rest on an extended curve.", "r²SCAN": 0.04}]}]}